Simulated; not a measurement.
{"fragment": "CH3CH2CH2C", "formula": "C4H7", "face": "NiAl(110)", "about": "Part of a network of reactions for the thermal atomic layer deposition of NiAl on itself. The slab was cut from the crystal at rev-vdW-DF2's lattice (a = 2.881 Å), and is 6.2 Å thick, with its lowest 50% of atoms held and Al and Ni outermost. In rev-vdW-DF2 it had the lowest surface energy of 8 endings of 5 low-index faces that aren't polar, each in its smallest cell, at chemical potentials midway between those of the film's equilibria with its two neighbouring solids. In rev-vdW-DF2's tests of this slab with Cl, CO and an adatom, a finer k-mesh than the energies' moved an energy of adsorption by up to 0.02 eV (1.2%), a wider cell (where the site was the same) by 0.01 eV (1.1%), and more held layers by 0.04 eV (2.9%), where the percentages are of those energies' mean size.", "method": "Plane-wave PAW DFT. rev-vdW-DF2 made the structures and vibrations, from starts that learned potentials proposed, and r²SCAN+rVV10, optB88-vdW and RPBE are single points on those structures. optB88-vdW is close kin to rev-vdW-DF2, so their agreement shows little, and RPBE has no dispersion, so it binds large fragments too weakly. A star marks what is adsorbed. Each fragment is alone in its cell on a clean face, where a film that grows is crowded and rough. Energies are electronic, with no zero-point energy unless they say so. The slab is Al32Ni32, with its lowest 32 atoms held, in a cell of 0.94 nm² by 25 Å, with a dipole correction. Its k-mesh is 2×2 shifted for structures and 3×3 for energies, which are extrapolated from a Gaussian smearing of 0.2 eV. Each energy had a search for lower electronic states. rev-vdW-DF2's also tested for a magnet, and the other methods have spin only where it found one. Free molecules and solids were relaxed in rev-vdW-DF2 too, in cells and meshes of their own, and each method has one cutoff for them and the slab. Atoms count as bonded within 1.22 times the sum of their covalent radii plus 0.1 Å, and hollows of different stacking aren't told apart. Wavenumbers are with the slab held still, so by the reduced mass the stretch of a bond to one of its atoms is too low, by up to about half where that atom is much the lighter.", "search": "The learned potential PET-MAD relaxed 112 starts, which were made by docking it at random sites. It then tried 64 changes to the lowest. Another learned potential relaxed 144 more starts. DFT relaxed 4 of the proposed structures.", "known_errors": ["Against 9 binding energies of H, O and small molecules on Ru, Rh and Ir, derived from measurements, the mean absolute error was 0.33 eV (29% of the mean size) in rev-vdW-DF2, 0.49 (43%) in r²SCAN+rVV10, 0.33 (29%) in optB88-vdW and 0.29 (25%) in RPBE. In rev-vdW-DF2, all of them were too strong. RPBE's error is mostly that of NH₃ and two alkanes, which it binds too weakly or not at all. In rev-vdW-DF2, 7 differences between them of over 0.2 eV (0.61 on average) were 25% off, and 100% had the right sign. So rev-vdW-DF2 missed our pass mark (0.2 eV and 25%, with differences under 50% off and 85% right in sign). Trends between faces are barely tested. No measured case had a halogen, a precursor or a large ligand, or was on Mo or a compound.", "A random 75 early fragments were searched again, about three times as hard and from another seed. In rev-vdW-DF2 that found a state over 0.1 eV lower (3% of a mean formation energy) in 6 of them, by at most 0.8 eV. The larger ones among them had had about 50 to 65 starts on PET-MAD, where later ones have 112."], "first_starts_that_became_something_else_on_PET-MAD": {"CH3CH2CHCH*": 4, "CH3CH2CCH* + H*": 1, "CH3CH2CHC* + H*": 1}, "formation_energy_eV": {"reaction": "4 CH4(g) → CH3CH2CH2C* + 4.5 H2(g)", "rev-vdW-DF2": 3.21, "r²SCAN+rVV10": 3.51, "optB88-vdW": 3.18, "RPBE": 4.33, "range": "1.15 eV, 32% of their mean size (0.33 eV without RPBE)", "signs": "agree"}, "in_rev-vdW-DF2": {"bonded": "C to 2 Al and 2 Ni", "bonds_to_the_slab_Å": {"C1–Ni(s)": [1.95, 1.95], "C1–Al(s)": [2.14, 2.15]}, "own_bonds_Å": {"C1–C2": 1.54, "C2–C5": 1.53, "C5–C8": 1.53}, "bader_charge_e": -1.3, "bader_charges_e": {"C1": -1.33, "C2": 0.04, "C5": 0.05, "C8": 0.03}, "work_function_eV": {"clean": 4.89, "with_it": 4.51}, "d_band_centre_of_the_bonded_atoms_when_clean_eV": -1.53, "largest_move_of_a_slab_atom_Å": 0.33, "wavenumbers_cm-1": "40 69 91 166 186 236 243 380 478 562 720 845 861 966 1031 1048 1065 1212 1240 1270 1306 1363 1398 1423 1448 1452 2865 2873 2897 2933 2941 2999 3011", "structure_Å": "C1 0.00 0.00 0.91; C2 -0.07 -0.03 2.45; H3 -0.62 0.86 2.82; H4 -0.67 -0.90 2.77; C5 1.29 -0.08 3.16; H6 1.86 -0.96 2.78; H7 1.87 0.81 2.87; C8 1.16 -0.18 4.67; H9 0.62 0.69 5.08; H10 0.60 -1.08 4.97; H11 2.14 -0.21 5.16; Al(s) -1.59 1.12 0.02; Al(s) 1.59 -1.13 0.03; Ni(s) 0.99 1.40 -0.01; Ni(s) -0.99 -1.40 -0.01"}, "run_times": ["a search for a fragment's poses with the learned potential PET-MAD (75 atoms): 379 s on 16 vCPUs (AMD EPYC).", "relaxations with a learned potential, and not DFT (75 atoms): 15 s on one shared H100.", "rev-vdW-DF2 relaxation of a slab, 5 runs (64 to 75 atoms): 23 to 209 s each on 16 vCPUs (AMD EPYC).", "rev-vdW-DF2 single point on a slab, with a search for lower electronic states, 3 runs (64 to 75 atoms): 12 to 254 s each on 16 vCPUs (AMD EPYC).", "r²SCAN+rVV10 single point on a slab, with a search for lower electronic states, 2 runs (64 to 75 atoms): 68 to 197 s each on 16 vCPUs (AMD EPYC).", "optB88-vdW single point on a slab, with a search for lower electronic states, 2 runs (64 to 75 atoms): 25 to 45 s each on 16 vCPUs (AMD EPYC).", "RPBE single point on a slab, with a search for lower electronic states, 2 runs (64 to 75 atoms): 17 to 43 s each on 16 vCPUs (AMD EPYC).", "rev-vdW-DF2 force constants of an adsorbate by finite differences in the DFT code, 2 runs (75 atoms): 416 to 531 s each on 16 vCPUs (AMD EPYC)."]}